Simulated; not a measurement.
{"formula": "Ga2Si2O7", "space_group": "P2_1/c", "property": "spin–orbit splittings at the band edges", "method": {"name": "r²SCAN with spin–orbit coupling", "program": "dft", "known_error": "In our tests on 11 semiconductors with no atom heavier than tellurium, r²SCAN's split-off energies were typically 5% under the measured ones (in Carrier and Wei, arXiv:cond-mat/0403409), while its gaps are usually too narrow, and its spin splittings have had only one test against measurement (Sakano et al., arXiv:1205.3005)."}, "notes": ["The bands, and so the gap, were made self-consistent with spin–orbit coupling, with no atom moved.", "The crystal has an inversion, which with time reversal keeps every level twofold, so no band's spins are split.", "Coordinates of k are in the reciprocal axes of the conventional cell.", "The remaining notes are on the crystal's structure and ground state.", "The gap in r²SCAN is typically 20 to 30% too narrow, by our tests."], "caution": "The crystal's structure or ground state is in some doubt; see the notes after the results.", "structure": {"cell": {"a": 4.739, "b": 9.414, "c": 5.525, "beta": 102.29}, "sites": [["Ga", "4e", 0.3487, 0.1823, 0.6462], ["Si", "4e", 0.1519, 0.6014, 0.332], ["O", "2a", 0, 0, 0], ["O", "4e", 0.103, 0.2091, 0.3102], ["O", "4e", 0.2991, 0.5085, 0.1505], ["O", "4e", 0.4043, 0.7018, 0.5019]], "relaxed_in": "r²SCAN", "starting_structure": "a calculated one from the Alexandria database"}, "values": {"r²SCAN_gap_without_the_coupling_eV": 4.62, "r²SCAN_gap_with_the_coupling_eV": 4.62, "valence_top_at": "near k = (0.54, 0.41, −0.23)", "conduction_bottom_at": "Γ", "valence_spin_splitting_meV": 0, "valence_spin_splitting_coefficient_α_eV_Å": 0, "conduction_spin_splitting_meV": 0, "conduction_spin_splitting_coefficient_α_eV_Å": 0}, "ground_state": {"method": "r²SCAN", "program": "dft", "energy_above_hull_meV_per_atom": 32, "magnetic_order": "none"}, "notes_on_the_results": {"notes": ["Without the coupling, neither edge is a threefold level that lies clear of the other bands, so no split-off energy is given.", "The remaining notes are on the crystal's structure and ground state.", "Learned potentials relaxed some other structures of this formula and put them higher, and DFT didn't calculate them, so one may still be lower."]}, "run_times": {"this_property": ["r²SCAN+SOC single point with band energies (22 atoms, 40 k-points, with a search for the band edges): 8.3 min on 16 vCPUs (Intel Xeon)."]}}